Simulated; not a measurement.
{"formula": "LaRh6Si4", "space_group": "P-6m2", "property": "electric field gradients and quadrupole couplings", "method": {"name": "r²SCAN", "program": "dft", "known_error": "In our tests on 74 crystals, 83 quadrupole couplings of various elements lay typically 10% from the measured ones, and within 25% four times in five, though small ones can be far off."}, "notes": ["The gradients are for atoms at rest. Vzz is the tensor's principal value of largest size. A coupling is the size of eQVzz/h, for the isotope's tabulated quadrupole moment Q (Stone, IAEA, INDC(NDS)-0833, 2021). A site's number counts its element's sites in the structure's order."], "caution": "Some of these results are doubtful; see the notes after them.", "structure": {"cell": {"a": 7.009, "c": 3.815}, "sites": [["La", "1a", 0, 0, 0], ["Rh", "3j", 0.5326, 0.4674, 0], ["Rh", "3k", 0.2008, 0.7992, 0.5], ["Si", "1c", "1/3", "2/3", 0], ["Si", "3k", 0.796, 0.204, 0.5]], "relaxed_in": "r²SCAN", "starting_structure": "a calculated one from the Open Quantum Materials Database"}, "values": {"sites": {"La": {"Vzz_1e21_V_per_m2": -5.57, "asymmetry": 0.0, "Vzz_axis": "along c", "isotope": "139La", "quadrupole_coupling_size_MHz": 27.7, "highest_NQR_line_MHz": 5.94}, "Rh1": {"Vzz_1e21_V_per_m2": 3.41, "asymmetry": 0.66}, "Rh2": {"Vzz_1e21_V_per_m2": -5.12, "asymmetry": 0.24}, "Si1": {"Vzz_1e21_V_per_m2": 0.78, "asymmetry": 0.0}, "Si2": {"Vzz_1e21_V_per_m2": 2.84, "asymmetry": 0.2}}}, "ground_state": {"method": "r²SCAN", "program": "dft", "energy_above_hull_meV_per_atom": 0, "magnetic_order": "none"}, "notes_on_the_results": {"notes": ["At Rh1, Rh2, Si1 and Si2, a coarser mesh of k-points may change the gradient by up to a quarter, or by 0.04 × 10²¹ V/m² where it is small."]}, "run_times": {"this_property": ["r²SCAN single point with electric field gradients, 2 runs (11 atoms): 21 s (637 k-points) and 34 s (1,377 k-points) on 4 vCPUs (AMD EPYC)."]}}